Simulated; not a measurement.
{"formula": "VRu", "space_group": "Pmma", "property": "altermagnetism and spin splitting", "method": {"name": "r²SCAN", "program": "dft", "known_error": "Its classing of a given order agreed with a second analysis for all 137 antiferromagnets in our tests, so it is as sure as the calculated order and structure."}, "notes": ["In the calculated order, spins are parallel out to 2.91 Å, and opposed in all of the V2–V2 pairs at 3.32 Å and in none at 3.83 Å. An element's sites are numbered as they come in the structure. The real crystal's pattern can be another.", "The remaining notes are on the crystal's structure and ground state.", "r²SCAN can give a metal moments that are too large, or that the real one lacks, and can choose the wrong order."], "values": {"is_altermagnet": false, "largest_spin_moment_within_a_sphere_μB": 0.63, "best_other_order_less_best_altermagnet_meV_per_magnetic_atom": -14}, "structure": {"cell": {"a": 12.892, "b": 2.906, "c": 4.302}, "sites": [["V", "2e", 0.25, 0, 0.1809], ["V", "4i", 0.0745, 0, 0.6852], ["Ru", "2f", 0.25, 0.5, 0.6779], ["Ru", "4j", 0.0933, 0.5, 0.1823]], "relaxed_in": "r²SCAN", "starting_structure": "a calculated one from the Open Quantum Materials Database"}, "ground_state": {"method": "r²SCAN", "program": "dft", "energy_above_hull_meV_per_atom": 6, "magnetic_order": "antiferromagnetic"}, "notes_on_the_results": {"notes": ["It isn't an altermagnet, since a translation takes one spin's atoms to the other's, which makes the two spins' bands the same at every k-point. Of the orders that were searched, the best altermagnet lies 14 meV per magnetic atom higher. That compares the best order of each sort on the structure and k-points of the search's rougher runs, and so leaves out what each gains by relaxing."]}}